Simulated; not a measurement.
{"formula": "Mg2NiRuSb2", "space_group": "Ibam", "property": "band gap", "method": {"name": "HSE06, without phonons or spin–orbit coupling, but for the values that name the coupling", "program": "dft", "known_error": "In our tests HSE06 closed several narrow gaps, of up to 0.3 eV, and an optical one of 0.75 eV. A zero can also be false where the real crystal has a lower symmetry."}, "structure": {"cell": {"a": 5.932, "b": 12.446, "c": 6.138}, "sites": [["Mg", "8j", 0.2502, 0.1399, 0], ["Ni", "4a", 0, 0, 0.25], ["Ru", "4b", 0.5, 0, 0.25], ["Sb", "8j", 0.2437, 0.874, 0]], "relaxed_in": "r²SCAN", "starting_structure": "a calculated one from the Alexandria database"}, "values": {"band_gap_eV": 0.0, "band_gap_with_spin_orbit_eV": 0.0}, "ground_state": {"method": "r²SCAN", "program": "dft", "energy_above_hull_meV_per_atom": 53, "band_gap_eV": 0.0, "band_gap_with_spin_orbit_eV": 0.0, "magnetic_order": "none"}, "notes_on_the_results": {"notes": ["When HSE06 is made self-consistent with spin–orbit coupling, there is still no gap."]}, "run_times": {"this_property": ["HSE06 single point with band energies (12 atoms, 75 k-points, bands at 14 k-points): 74 s on 16 vCPUs (Intel Xeon).", "r²SCAN+SOC single point with band energies (12 atoms, 128 k-points, with a search for the band edges over many further k-points): 48 s on 16 vCPUs (Intel Xeon).", "HSE06+SOC single point with band energies (12 atoms, 75 k-points, bands at 5 k-points): 3.6 min on 32 vCPUs (Intel Xeon).", "Together these used 2.5 vCPU-hours."]}}